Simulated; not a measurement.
{"formula": "MgZrCo", "space_group": "Cmcm", "property": "magnetic moments under pressure", "method": {"name": "r²SCAN, from cells of slightly less and more volume with the shape and atoms relaxed, at 0 K", "program": "dft", "known_error": "In our tests of r²SCAN on three strongly magnetic metals, the net moment's fall with pressure was within 12% of the measured one in two of them, but three times too small in YFe₂, and in 29 crystals whose d ln m/d ln V was 1 or more, another meta-GGA found no magnetic order in half, and typically differed by a factor of two in the rest."}, "notes": ["The remaining notes are on the crystal's structure and ground state.", "r²SCAN puts the magnetic metals Cr, Fe and Co too low in energy beside many of their compounds, so one that has been made can seem unstable, most of all where that element is among its competing phases.", "r²SCAN can give a metal moments that are too large, or that the real one lacks, and can choose the wrong order."], "caution": "The crystal's structure or ground state is in some doubt; see the notes after the results.", "structure": {"cell": {"a": 3.169, "b": 17.145, "c": 4.101}, "sites": [["Mg", "4c", 0, 0.2001, 0.25], ["Zr", "4c", 0, 0.4217, 0.25], ["Co", "4c", 0, 0.0488, 0.25]], "relaxed_in": "r²SCAN", "starting_structure": "a calculated one from the Alexandria database"}, "values": {"log_moment_slope_with_log_volume": 1.87, "hydrostatic_bulk_modulus_GPa": 67.2}, "ground_state": {"method": "r²SCAN", "program": "dft", "energy_above_hull_meV_per_atom": 83, "magnetic_order": "antiferromagnetic"}, "notes_on_the_results": {"notes": ["With 2% less and more volume (steps of 0.02 in ln V), and the shape and atoms relaxed, in the same magnetic order, the pressure changes by +1.41 and −1.28 GPa, which is a bulk modulus of 67.2 GPa. Each 1% of volume changes a by 0.30%, b by 0.51% and c by 0.19%.", "The integral of the spin density's size, which is 0.44 μB per atom, changes by −3.81% when squeezed and by +3.66% when stretched, so d ln m/d ln V is 1.87.", "The remaining notes are on the crystal's structure and ground state.", "Against the structure on which the magnetic orders were first compared, the lowest one's relaxation strains the crystal by up to 3.4% and shifts atoms by up to 0.10 Å."]}, "run_times": {"this_property": ["r²SCAN relaxation in a fixed cell, 6 runs (12 atoms, 396 k-points, spin-polarised): from 22 s (1 step) to 44 s (3 steps) on 16 vCPUs (AMD EPYC), summing to 3.5 min."]}}